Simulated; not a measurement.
{"material": "amorphous Fe₆₈Co₂₂B₁₀", "nominal_atomic_percent": {"B": 10.0, "Co": 22.0, "Fe": 68.0}, "how_its_cells_were_made": "The learned potential PET-OMat-S 1.0 cooled 4 melts of about 100 atoms (starting temperature 2600 to 3000 K) at 73 to 220 K/ps, with its pressure corrected to DFT's, to 45% of their starting temperature, and then to 300 K in a few ps. VASP, in r²SCAN at one k-point, with collinear spin from a ferromagnetic start, then relaxed each glass's atoms and volume at 0 K. So fast a quench leaves more disorder than a real glass has, and the composition may really crystallise or unmix.", "cell": "Number 2 of 4. One cell's values scatter about the glass's.", "atoms_in_the_cell": {"B": 10, "Co": 22, "Fe": 68}, "structure": {"method": "A learned potential's quench, relaxed in r²SCAN by VASP.", "cubic_cell_side_angstrom": 10.362, "positions_angstrom": {"B": [[6.47, 1.64, 6.93], [2.84, 0.21, 5.93], [5.56, 7.31, 5.24], [4.35, 6.3, 8.72], [3.98, 8.79, 3.26], [5.55, 5.81, 2.14], [4.09, 2.49, 2.56], [2.02, 6.79, 0.42], [3.31, 0.25, 9.37], [10.24, 5.79, 5.28]], "Co": [[5.83, 5.33, 5.83], [8.13, 6.06, 10.21], [8.96, 4.4, 8.67], [5.27, 9.99, 10.06], [3.84, 7.67, 10.29], [1.59, 5.98, 3.82], [0.45, 8.31, 8.06], [9.78, 4.88, 3.41], [3.57, 5.77, 1.78], [8.51, 2.57, 2.55], [0.42, 2.73, 1.85], [10.15, 0.44, 3.72], [6.9, 8.15, 9.62], [3.15, 5.14, 9.97], [0.9, 9.49, 5.93], [6.53, 10.05, 7.55], [0.94, 3.94, 9.84], [2.71, 7.96, 4.81], [10.09, 2.73, 4.25], [9.7, 7.59, 6.14], [8.21, 5.67, 6.16], [4.99, 0.2, 2.72]], "Fe": [[8.71, 7.02, 8.18], [4.55, 9.16, 5.41], [6.64, 6.18, 3.85], [1.62, 8.89, 10.0], [1.57, 1.23, 0.02], [3.55, 4.76, 5.5], [2.82, 8.89, 7.26], [4.85, 4.25, 3.49], [10.14, 0.3, 9.12], [4.94, 8.39, 8.27], [8.61, 9.49, 5.09], [4.28, 6.67, 3.85], [1.61, 6.72, 6.2], [3.0, 2.59, 6.61], [5.38, 2.89, 5.73], [9.36, 3.6, 6.29], [4.16, 6.77, 6.7], [0.74, 9.71, 1.75], [6.46, 6.04, 8.1], [6.77, 1.71, 1.01], [7.58, 0.48, 3.24], [9.11, 0.58, 1.24], [5.72, 1.94, 8.92], [10.25, 7.09, 1.74], [8.32, 1.84, 7.98], [8.76, 9.44, 7.62], [7.02, 3.88, 9.8], [4.83, 4.23, 8.27], [2.29, 3.64, 3.51], [6.47, 8.62, 3.77], [3.17, 2.59, 9.1], [9.19, 8.57, 10.33], [9.94, 0.98, 6.43], [6.14, 0.4, 5.23], [1.29, 5.18, 1.59], [3.26, 9.73, 1.23], [2.37, 9.96, 3.85], [0.21, 6.31, 9.79], [4.39, 0.68, 7.32], [7.68, 0.22, 9.62], [7.97, 1.82, 5.33], [9.37, 4.54, 1.02], [6.94, 9.49, 1.31], [7.48, 7.08, 1.75], [9.36, 2.43, 10.1], [8.76, 6.98, 4.07], [2.68, 3.31, 1.12], [5.13, 7.91, 1.79], [3.91, 1.49, 4.51], [1.84, 0.58, 7.86], [7.52, 4.02, 4.47], [7.16, 4.47, 1.95], [2.35, 7.75, 2.26], [1.47, 1.58, 5.17], [8.87, 8.91, 2.61], [4.19, 1.48, 0.64], [7.06, 3.7, 7.2], [7.06, 7.93, 6.4], [0.64, 2.68, 7.94], [5.68, 6.0, 0.04], [2.29, 1.37, 2.46], [2.44, 4.71, 7.76], [1.24, 4.17, 5.6], [0.19, 5.48, 7.49], [6.11, 2.31, 3.33], [0.46, 8.26, 3.97], [5.03, 3.75, 0.89], [2.32, 6.97, 8.58]]}}, "density": {"method": "The volume that VASP's r²SCAN gave after the learned potential's quench.", "known_error": "Against 31 measured amorphous metals it was 3% high on average, and its root-mean-square error in a change was 9%.", "g_per_cm3": 7.76}}